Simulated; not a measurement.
{"formula": "Hf2PdZn3", "space_group": "P6/mmm", "property": "electric field gradients and quadrupole couplings", "method": {"name": "r²SCAN", "program": "our DFT code", "known_error": "In our tests on 74 crystals, 83 quadrupole couplings of various elements lay typically 10% from the measured ones, and within 25% four times in five, though small ones can be far off."}, "notes": ["The gradients are for atoms at rest. Vzz is the tensor's principal value of largest size. A coupling is the size of eQVzz/h, for the isotope's tabulated quadrupole moment Q (Stone, IAEA, INDC(NDS)-0833, 2021). A site's number counts its element's sites in the structure's order.", "Spin–orbit coupling is left out, which can move the gradients at and beside Hf. In our tests it moved some heavy elements' by next to nothing, and Bi's in Bi₂Se₃ by over half.", "The gradient at Pd is what is left of large parts that cancel. In our repeats of gradients over 0.3 × 10²¹ V/m² that passed our other checks, our DFT code's and VASP's sizes differed by over a quarter at 3 of 36 sites of Pd and 12 of 55 of Pt."], "caution": "Some of these results are doubtful; see the notes after them.", "values": {"sites": {"Hf1": {"Vzz_1e21_V_per_m2": -30.3, "asymmetry": 0.0, "isotope": "177Hf", "quadrupole_coupling_size_MHz": 2471, "highest_NQR_line_MHz": 529}, "Hf2": {"Vzz_1e21_V_per_m2": -16.8, "asymmetry": 0.83, "isotope": "177Hf", "quadrupole_coupling_size_MHz": 1372, "highest_NQR_line_MHz": 272}, "Pd": {"Vzz_1e21_V_per_m2": 11.2, "asymmetry": 0.0, "isotope": "105Pd", "quadrupole_coupling_size_MHz": 179, "highest_NQR_line_MHz": 53.7}, "Zn": {"Vzz_1e21_V_per_m2": 6.57, "asymmetry": 0.4, "Vzz_axis": "along c", "isotope": "67Zn", "quadrupole_coupling_size_MHz": 19.4, "highest_NQR_line_MHz": 5.65}}}, "structure": {"cell": {"a": 8.662, "c": 3.069}, "sites": [["Hf", "1a", 0, 0, 0], ["Hf", "3f", 0.5, 0, 0], ["Pd", "2d", "1/3", "2/3", 0.5], ["Zn", "6m", 0.164, 0.328, 0.5]], "relaxed_in": "r²SCAN", "starting_structure": "a calculated one from the Alexandria database"}, "ground_state": {"method": "r²SCAN", "program": "our DFT code", "energy_above_hull_meV_per_atom": 51, "magnetic_order": "none"}, "notes_on_the_results": {"notes": ["At Hf1, Hf2 and Pd, a coarser mesh of k-points may change the gradient by up to a quarter, or by 0.04 × 10²¹ V/m² where it is small.", "Where the asymmetry is near 1, Vzz's sign and axis say little."]}, "run_times": {"this_property": ["Our DFT code, r²SCAN single point with electric field gradients (12 atoms, 1,344 k-points): 12 s on 16 vCPUs (AMD EPYC).", "Our DFT code, r²SCAN single point with electric field gradients (12 atoms, 576 k-points): 52 s on 4 vCPUs (Intel Xeon).", "Together these used 6.7 vCPU-minutes."]}}